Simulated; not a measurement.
{"formula": "Zr3NiIr2ZnIn2", "space_group": "Amm2", "property": "orbital make-up of the electronic states", "method": {"name": "r²SCAN, with Löwdin's projections of the states", "program": "our DFT code", "known_error": "In our tests on 61 crystals, our DFT code and VASP agreed within 0.05 eV on a centre and 1 point on a share nine times in ten, but another choice of orbitals often changes a share by 10 to 60% of itself, and typically moves a centre by 0.1 eV, or by 0.3 for an early metal's d and 0.7 for a metal's p."}, "notes": ["Our DFT code projects the states on free atoms' orbitals, made orthogonal by Löwdin's method, and our own script averages over energy, so counts and shares are approximate.", "A shell's centre is the mean energy of the middle 80% of its filled states, over all its element's atoms, and its marks are the means around their 10% and 90% points. Its count includes its share of the bonds, so a formally empty shell has one too.", "In our tests against measurement (in arXiv:1505.05245 and arXiv:2007.11150), r²SCAN put the d states of Zn and Cd 1.6 to 3.2 eV too high.", "Energies are from the Fermi level, and states are counted down to −12 eV, or −17 for Zr 4d, Zn 3d, In 5s and In 5p. A shell may have gaps between its marks, so its centre is a mean and needn't be a level. Weight in a distant band can pull a mark far out, and the centre too.", "Densities of states are of both spins, and are converged to about 5%, except beside narrow peaks and in dips. Those at the Fermi level are averaged over about 0.1 eV, so beside a steep edge they take in its tail.", "The rest of the states lies in shells that aren't named, such as most elements' outer s, or in no orbital, as between the atoms. Most metals' empty p shells aren't projected on, so their neighbours' counts and shares take in part of that weight.", "These states are calculated without spin–orbit coupling, which would split In 5p and Ir 5d."], "structure": {"cell": {"a": 3.347, "b": 12.825, "c": 7.479}, "sites": [["Zr", "2a", 0, 0, 0], ["Zr", "4d", 0, 0.1939, 0.3711], ["Ni", "2a", 0, 0, 0.5504], ["Ir", "4e", 0.5, 0.1666, 0.0813], ["Zn", "2b", 0.5, 0, 0.3132], ["In", "4e", 0.5, 0.1252, 0.7077]], "relaxed_in": "r²SCAN", "starting_structure": "a calculated one from the Open Quantum Materials Database"}, "values": {"filled_shells": {"Zr 4d": {"electrons_per_atom": 3.1, "centre_eV": -2.52, "lower_mark_eV": -5.3, "upper_mark_eV": -0.4}, "Ni 3d": {"electrons_per_atom": 8.9, "centre_eV": -1.78, "lower_mark_eV": -2.8, "upper_mark_eV": -0.9}, "Ir 5d": {"electrons_per_atom": 8.0, "centre_eV": -3.03, "lower_mark_eV": -4.4, "upper_mark_eV": -1.6}, "Zn 3d": {"electrons_per_atom": 9.9, "centre_eV": -7.12, "lower_mark_eV": -7.2, "upper_mark_eV": -6.8}, "In 5s": {"electrons_per_atom": 1.1, "centre_eV": -6.24, "lower_mark_eV": -8.5, "upper_mark_eV": -2.2}, "In 5p": {"electrons_per_atom": 2.4, "centre_eV": -3.06, "lower_mark_eV": -6.5, "upper_mark_eV": -0.5}}, "states_at_the_fermi_level_per_eV_per_atom": 0.63, "mean_states_per_eV_per_atom_in_ranges_from_the_fermi_level": {"−1.5 to 0 eV": 0.67, "−0.3 to 0 eV": 0.55, "0 to 0.3 eV": 0.49, "0 to 1.5 eV": 0.48}, "shares_at_the_fermi_level_percent": {"Zr 4d": 41, "In 5p": 18, "Ir 5d": 15, "Ni 3d": 10, "In 5s": 1, "the rest": 14}, "states_at_the_fermi_level_per_eV_per_atom_of_its_element": {"Zr 4d": 0.78, "Ni 3d": 0.56, "Ir 5d": 0.43, "Zn 3d": 0.011, "In 5s": 0.027, "In 5p": 0.51}}, "ground_state": {"method": "r²SCAN", "program": "our DFT code", "energy_above_hull_meV_per_atom": 2, "magnetic_order": "none"}, "notes_on_the_results": {"notes": ["Within 1.5 eV of the Fermi level the density of states, per eV and atom and averaged over about 0.1 eV, is highest (1.33) at the lower end of that range. Within 1.5 eV of the Fermi level it is lowest (0.24) at +0.50 eV."]}, "run_times": {"this_property": ["Our DFT code, r²SCAN single point with density of states (9 atoms, 396 k-points, 2,000-point k-mesh for the density of states): 56 s on 16 vCPUs (AMD EPYC)."]}}